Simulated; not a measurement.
{"formula": "TeO2", "space_group": "P4_12_12", "property": "electronic permittivity and Born charges", "method": {"name": "HSE06 perturbation theory, with the ions held, on the structure from r²SCAN", "program": "dft", "known_error": "In our tests of HSE06 on 19 crystals without moments, the electronic permittivity was typically 2% from the measured one, and at worst 35% too low."}, "notes": ["The indices and the reflectance, at normal incidence, hold well below the gap and above the vibrations, and the polarisability is by Clausius and Mossotti's relation. A single permittivity is a mean over directions, and the single index and the reflectance follow from the mean electronic permittivity. The principal indices are listed lowest first, and the birefringence is their spread.", "Tensors have x along a and y in the plane of a and b, and a Born tensor is that of the atom at its site's listed position, with a row for each direction of the field.", "The structure's stability wasn't tested in HSE06.", "The values leave out spin–orbit coupling.", "The remaining notes are on the crystal's structure and ground state.", "The gap in r²SCAN is typically 20 to 30% too narrow, by our tests."], "values": {"electronic_permittivity": 4.73, "refractive_index": 2.17, "principal_refractive_indices": [2.13, 2.13, 2.259], "birefringence": 0.129, "reflectance_below_the_gap": 0.137, "electronic_polarisability_Å3_per_formula_unit": 5.98, "electronic_permittivity_tensor": [[4.54, 0, 0], [0, 4.54, 0], [0, 0, 5.1]], "born_charges_e": [{"site": "Te", "mean": 4.83, "tensor": [[4.69, -1.61, 0.2], [-1.61, 4.69, -0.2], [0.96, -0.96, 5.12]]}, {"site": "O", "mean": -2.42, "tensor": [[-2.07, -0.84, -0.36], [-1.54, -2.62, -0.85], [-1.24, -1.16, -2.56]]}]}, "measured": ["The measured refractive index is 2.348, for light of 1,060 nm polarised along c (quoted by Tretiakov et al., Acta Physica Polonica A, 2015).", "The measured refractive index is 2.204, for light of 1,060 nm polarised in the basal plane (quoted by Tretiakov et al., Acta Physica Polonica A, 2015).", "An index that is measured with visible or near-infrared light lies above its long-wavelength limit, and the more so the nearer the light is to the gap.", "Measured: electronic permittivity 5.38 (alpha, tetragonal paratellurite, single crystal, along c, 300 K, FT-IR reflectance).", "Measured: refractive index 2.26 (at 633 nm).", "Measured: refractive index 2.35.", "Measured: size of the birefringence 0.16 (paratellurite, single crystal, at 589 nm)."], "structure": {"cell": {"a": 4.845, "c": 7.7}, "sites": [["Te", "4a", 0.0299, 0.0299, 0], ["O", "8b", 0.1392, 0.2618, 0.1841]], "relaxed_in": "r²SCAN", "starting_structure": "a measured one from the Crystallography Open Database"}, "ground_state": {"method": "r²SCAN", "program": "dft", "energy_above_hull_meV_per_atom": 0, "magnetic_order": "none"}, "run_times": {"this_property": ["HSE06 single point (12 atoms, 18 k-points): 24 s on 16 vCPUs (AMD EPYC).", "HSE06 DFPT permittivity and Born charges with their ground state (12 atoms, 18 k-points, 4×4×4 k-mesh for the field's response in a reduced basis, 18-point k-mesh for the exact exchange in that response): 13 min on 16 vCPUs (AMD EPYC).", "Together these used 3.6 vCPU-hours."]}}